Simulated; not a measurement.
{"property": "capture of carriers at a defect's level", "host": "monoclinic ZrO₂", "formula": "ZrO2", "space_group": "P2_1/c", "defect": "Rh on a site of Zr", "symbol": "Rh_Zr", "level": "(+2/+1)", "series": ["Capture at the levels of Rh_Zr in monoclinic ZrO₂", "Capture at the (+2/+1) level of Rh_Zr in monoclinic ZrO₂, alone and with a neighbouring defect", "Capture at the (+2/+1) level of defects on a site of Zr in monoclinic ZrO₂", "Capture at the (+2/+1) level of Rh on a cation's site, in several hosts"], "method": "Every value is calculated by DFT, and not measured, in our plane-wave PAW DFT code. Each is under its method's name: the screened hybrid HSE06; DD-r²SCAN, which is r²SCAN with a share of 1/ε∞ = 0.206 of unscreened exact exchange; the middle-range hybrid HISS; or plain r²SCAN, whose gap is too narrow. The cell has 144 sites, on r²SCAN's lattice, with one mean-value k-point and smooth cutoffs centred on 510 eV (HSE06 and HISS) and 540 eV (DD-r²SCAN and r²SCAN). Each charge's start came from a search of many sites, shapes and spins in r²SCAN and HSE06. HSE06 relaxed those starts. To find two states that a downhill path joins, one charge's structure is then given the other charge and relaxed. Each method relaxed both states at those spins, and followed each along the line through the minima, with closed shells kept unpolarised. Lower electronic states were searched for at both minima's structures, and not at the other points. The points take a looser SCF tolerance than the default, which moved a test's energy by under 0.2 meV. Where the carrier leaves its orbital on the defect, the difference of the two curves is extended as a straight line. Levels have Kumagai and Oba's correction (Phys. Rev. B 89, 195205), and count from that method's own band edges. The ions beyond the cell are added, as a second vibration that a point charge displaces, to the relaxation energies, Huang–Rhys factors, light, barriers and cross-sections. Cross-sections follow Alkauskas, Yan and Van de Walle (Phys. Rev. B 90, 075202), on each method's anharmonic curves. All take HSE06's electron–phonon coupling with the bands within 26 meV of the edge, uncorrected for the cell's charge, and a point charge's Sommerfeld factor at HSE06's harmonic mean mass. That analysis is by our own code. There is no spin–orbit coupling, dispersion term, vibrational entropy or narrowing of the gap by vibrations.", "lab_check": {"result": "This kind missed most of the marks that were set before it was compared with measurements. Only its levels passed. The figures are HSE06's, mostly for Si, Ge and GaN, and no gate oxide or silicon nitride was checked.", "levels": "Passed in HSE06 and DD-r²SCAN, and missed in the other two. 55 of 57 were found, and missed by 0.13 eV on average (10% of the gap), and by up to 0.67. DD-r²SCAN's missed by 0.13, HISS's by 0.18 and r²SCAN's by 0.28. Differences within a host missed by 0.14 eV, which is 90% of their mean size, though those over 0.2 eV had the right sign in 93% of pairs. The only three in oxides (Ga₂O₃ and ZnO) were all about 0.4 eV too shallow (34 to 71% of their depth). HSE06's gaps of GaN and AlN are 8% too narrow, and the other hybrids' 5 to 16% too wide. Oxides' gaps may be further off.", "relaxation_energies": "Missed. 20 were too large by 0.17 eV on average (53% of the measured mean), as an offset and not a factor, and the other hybrids' were larger still. In GaN about 0.07 eV of that comes from how the measured ones are defined. Changes within a host were good to 28%, and those over 0.1 eV had the right sign in 96% of pairs. Ten phonon energies were 37% too low, largely as they leave out the ions beyond the cell.", "light": "Missed. All 16 energies were too low, by 0.45 eV on average (17%; DD-r²SCAN's missed by 12% and HISS's by 11%) and by up to 1.3 in ZnO, though changes over 0.2 eV within a host all had the right sign. Ten widths in GaN were within 11% on average, but their order was unreliable.", "cross_sections": "Missed badly. 30 of 44 got a value. The 16 that release under three times their relaxation energy were off by a median factor of 10, and by up to 10⁵. The other 14 were off by a median factor of about 6,000, and by up to 10¹⁰ or more, nearly all too low, as were all 7 at attractive centres.", "barriers": "Missed. The cross-sections' own had a value for only 11, which missed by 0.02 eV on average, or as much as their size. Of the 16 classical barriers on the curves, 8 were under 0.1 eV, and the rest were 0.12 to 2.3 eV. So a high barrier or a small cross-section here doesn't show that the real capture is slow."}, "known_error": "A random sample, of 69 levels of 25 defects, was repeated in HSE06 in a cell about twice as large, at one k-point. In gaps over 2 eV the levels moved by 0.3% of the gap on average, the relaxation energies by 1.5% of their mean and the barriers by 5% of theirs. In narrower gaps those were 1.3%, 7% and 27%, the last mostly in a few cases. Cross-sections typically moved under twofold, but at worst by over 10⁵ (in Ge). By the later, fuller set of those repeats, about one in nine distances between the minima, and one in seven Huang–Rhys factors, moved by 10% or more. Searching 26 crossings in all coordinates changed their barriers by about 20% of their mean, and lowered 5 by over 0.1 eV. In a small cell, VASP's HSE06 repeated 172 sums of the two relaxation energies to 0.3% of their mean in the wider gaps, and to 0.5% in the narrower. In one more it ended in another electronic state, and was 55% higher. A barrier that rests on an extended curve is rough. Searching 47 defects again, with three times the random moves, found a state that was over 0.1 eV lower at 5 of their 154 stable charges (3%), all in oxides.", "definitions": "Q is the mass-weighted distance along the straight line from the higher charge's minimum (x = 0) to the lower's (x = 1). A charge's relaxation energy is its energy at the other's structure above its own minimum. Its phonon energy is from the cell's curvature along Q about that minimum, and its Huang–Rhys factor counts the phonons in its relaxation. A barrier on the curves is the least classical energy at which the two states meet, with the carrier at its band's edge. Tunnelling or a crossing off the line can make a real activation energy far lower, and a repulsive centre's field adds to it. Marcus's is (released − λ)²/4λ, for the mean relaxation energy λ, where the two are within twofold. A capture is inverted if it releases more than the final charge's relaxation energy. Light's energies are vertical ones, between the level and that band's edge. They're given where they lie in the gap and both charges keep the carrier on the defect, and don't show that it glows. A width is at half height, for a Gaussian. It takes one vibration along the line for all those in the cell, and so is narrower than they would give wherever soft and stiff ones both take part. A cross-section is for direct capture by many phonons alone, into one final structure, and is the coefficient over √(3kT/m), with the density-of-states mass. It leaves out capture through excited or hydrogen-like states, other vibrations, Auger capture and light, so a real one can be far larger. The carrier is taken to be in its band, though many oxides trap holes by themselves. A host's atom between the sites, with an empty site beside it, has sometimes just swung aside by about 1 Å, with its bonds whole. A small v is a vacancy.", "notes_with_values_in_HSE06_unless_they_name_another_method": ["In this host HSE06 traps a hole with no defect, about 0.18 eV from its band's edge. So a defect binds one only by as much as its level is deeper than that.", "Some of these results are doubtful; see the notes after them."], "band_gap_eV": {"HSE06": 5.29, "DD-r²SCAN": 6.01, "HISS": 6.14, "r²SCAN": 4.15}, "level_above_valence_band_eV": {"HSE06": 0.44, "DD-r²SCAN": 0.84, "HISS": 0.91, "r²SCAN": 0.06}, "distance_between_the_minima_u½Å": {"HSE06": 2.46, "DD-r²SCAN": 2.51, "HISS": 2.61, "r²SCAN": 1.53}, "longest_move_of_an_atom_Å": {"HSE06": 0.13, "DD-r²SCAN": 0.14, "HISS": 0.14, "r²SCAN": 0.15}, "part_of_each_relaxation_energy_from_ions_beyond_the_cell_eV": 0.27, "states": [{"charge": 2, "net_spin_μB": 3, "structure_in_HSE06": "One Rh lies 0.30 Å from a 7-fold site of Zr, with 6 O at 1.82 to 2.13 Å.", "relaxation_is_a_rough_one_from_an_extended_curve_in": "HSE06 and r²SCAN", "relaxation_energy_eV": {"HSE06": 0.99, "DD-r²SCAN": 0.93, "HISS": 1.25, "r²SCAN": 0.52}, "phonon_energy_meV": {"HSE06": 33, "DD-r²SCAN": 34, "HISS": 35, "r²SCAN": 35}, "Huang_Rhys_factor": {"HSE06": 25.0, "DD-r²SCAN": 23.0, "HISS": 31.0, "r²SCAN": 10.0}}, {"charge": 1, "net_spin_μB": 2, "structure_in_HSE06": "One Rh lies 0.32 Å from a 7-fold site of Zr, with 6 O at 1.82 to 2.14 Å.", "relaxation_energy_eV": {"HSE06": 1.13, "DD-r²SCAN": 1.2, "HISS": 1.14, "r²SCAN": 0.67}, "phonon_energy_meV": {"HSE06": 37, "DD-r²SCAN": 37, "HISS": 38, "r²SCAN": 37}, "Huang_Rhys_factor": {"HSE06": 27.0, "DD-r²SCAN": 28.0, "HISS": 26.0, "r²SCAN": 14.0}}], "electron_capture": {"reaction": "Rh_Zr(+2) + e⁻ → Rh_Zr(+1)", "centre": "attractive", "energy_released_eV": {"HSE06": 4.85, "DD-r²SCAN": 5.17, "HISS": 5.22, "r²SCAN": 4.1}, "barrier_rests_on_an_extended_curve_in": "HSE06, DD-r²SCAN, HISS and r²SCAN", "barrier_on_the_curves_eV": {"HSE06": "over 2.5", "DD-r²SCAN": "over 2.5", "HISS": "over 2.5", "r²SCAN": "over 2.5"}, "Marcus's_barrier_eV": {"HSE06": "over 2.5", "DD-r²SCAN": "over 2.5", "HISS": "over 2.5", "r²SCAN": "over 2.5"}, "emitted_light_eV": {"HSE06": 3.72, "DD-r²SCAN": 3.97, "HISS": 4.08, "r²SCAN": 3.42}, "its_width_at_0_K_eV": {"HSE06": 0.49, "r²SCAN": 0.47}, "doubts_on_the_cross_section": "In HSE06 the capture releases over three times its relaxation energy, where one vibration gives far too little, and other routes usually take over. The coupling along the line is very weak, as it is where symmetry forbids it, so other vibrations, or a band just past the edge, may carry the capture. An attractive centre often captures much faster through its hydrogen-like states.", "direct_multiphonon_cross_section_at_300_K_cm²": {"HSE06": "under 1e-24", "DD-r²SCAN": "under 1e-24", "HISS": "under 1e-24", "r²SCAN": "under 1e-24"}, "in_HSE06": {"coupling_eV_per_u½Å": 0.0012, "coupling_taken_at": "Rh_Zr(+2)", "Sommerfeld_factor_at_300_K": 19.0}}, "hole_capture": {"reaction": "Rh_Zr(+1) + h⁺ → Rh_Zr(+2)", "centre": "repulsive", "energy_released_eV": {"HSE06": 0.44, "DD-r²SCAN": 0.84, "HISS": 0.91, "r²SCAN": 0.06}, "barrier_rests_on_an_extended_curve_in": "DD-r²SCAN", "barrier_on_the_curves_eV": {"HSE06": 0.09, "DD-r²SCAN": 0.02, "HISS": 0.03, "r²SCAN": 0.12}, "Marcus's_barrier_eV": {"HSE06": 0.09, "DD-r²SCAN": 0.01, "HISS": 0.02, "r²SCAN": 0.12}, "absorbed_light_that_frees_the_carrier_eV": {"HSE06": 1.57, "DD-r²SCAN": 2.04, "HISS": 2.05, "r²SCAN": 0.73}, "doubts_on_the_cross_section": "The coupling along the line is very weak, as it is where symmetry forbids it, so other vibrations, or a band just past the edge, may carry the capture.", "direct_multiphonon_cross_section_at_300_K_cm²": {"HSE06": 5.1e-21, "DD-r²SCAN": 7e-20, "HISS": 5.4e-20, "r²SCAN": 7.4e-22}, "its_range_among_the_hybrids_in_decades": 1.1, "in_HSE06": {"coupling_eV_per_u½Å": 0.0013, "coupling_taken_at": "Rh_Zr(+2)", "Sommerfeld_factor_at_300_K": 0.0033, "coefficient_at_300_K_cm³_per_s": 3.3e-14, "cross_section_cm²": {"150 K": 3.6e-22, "450 K": 1.9e-20}, "its_activation_energy_near_300_K_eV": 0.09}}, "agreement_between_methods": {"the_level_lies": {"in the gap's lower half": "HSE06, DD-r²SCAN, HISS and r²SCAN"}, "the_lower_barrier_on_the_curves_is": {"the hole's": "HSE06, DD-r²SCAN, HISS and r²SCAN"}, "the_electron's_capture_is": {"inverted": "HSE06, DD-r²SCAN, HISS and r²SCAN"}, "the_hole's_capture_is": {"not inverted": "HSE06, DD-r²SCAN, HISS and r²SCAN"}, "range_of_λ_among_the_hybrids_as_percent_of_its_mean": 12}, "atoms_in_HSE06": {"orbital_that_takes_the_carrier": "By Löwdin's projections at x = 0.5 and one k-point, which can make like atoms differ, it has 62% on O7 (mostly p) and 6% on O8 (mostly p), and 3% on the half of the atoms that is furthest from the defect.", "bonds_and_near_distances_that_change_most_Å_from_+2_to_+1": ["O7–Zr2 2.200 → 2.046", "Zr4–O1 2.562 → 2.437", "O1–O7 2.49 → 2.61", "O7–Zr3 2.176 → 2.070", "O7–Zr1 2.249 → 2.147", "Zr1–O9 2.022 → 2.097", "Zr3–O10 2.110 → 2.184"], "columns": "atom | place at x = 0, in Å from the defect's middle | move to x = 1, in Å | moments at x = 0 and 1, in μB | Bader charges likewise", "nearest_atoms": ["Rh1 | 0.00 0.00 0.00 | -0.04 0.00 -0.01 | 1.12 1.11 | 1.91 1.91", "O1 | -0.80 -1.32 0.98 | -0.11 0.01 -0.07 | 0.53 0.51 | -0.90 -0.91", "O2 | -0.67 -0.73 -1.63 | -0.01 0.02 -0.03 | 0.09 0.08 | -1.09 -1.10", "O3 | -1.60 1.05 -0.09 | -0.02 0.03 -0.02 | 0.10 0.08 | -1.11 -1.12", "O4 | 1.08 1.39 -0.96 | 0.00 0.00 -0.01 | 0.06 0.04 | -1.25 -1.26", "O5 | 1.60 -1.18 -0.61 | -0.03 0.01 -0.02 | 0.03 0.02 | -1.25 -1.26", "O6 | 0.79 1.15 1.61 | -0.04 0.04 -0.03 | 0.06 0.03 | -1.25 -1.26", "O7 | 1.42 -1.33 2.12 | -0.04 -0.04 0.03 | 0.75 0.00 | -0.85 -1.33", "Zr1 | 2.36 -2.75 0.66 | -0.06 0.06 0.08 | 0.01 0.00 | 2.73 2.75", "Zr2 | -0.34 -2.32 2.99 | 0.08 0.04 -0.02 | 0.01 0.01 | 2.73 2.72", "Zr3 | 1.92 0.38 3.37 | -0.03 -0.11 -0.07 | 0.00 0.00 | 2.73 2.73", "Zr4 | -2.90 -2.75 0.66 | 0.03 0.01 0.01 | 0.01 0.01 | 2.72 2.72", "O8 | 3.07 -3.38 2.58 | 0.08 -0.09 -0.01 | 0.06 0.00 | -1.31 -1.33", "O9 | 3.54 -4.23 -0.06 | -0.01 0.03 0.00 | 0.00 0.00 | -1.33 -1.34", "O10 | 2.67 1.04 5.23 | -0.01 -0.04 -0.01 | 0.00 0.00 | -1.33 -1.34"]}, "curves_in_HSE06": {"columns": "x | Q in u½Å | the cell's energy in eV above its own minimum, of Rh_Zr(+2) | of Rh_Zr(+1). Brackets mark a point that the curve leaves out, as one charge's electrons are changing their state there or before it, and a dash one that wasn't obtained.", "points": ["-1.86 | -4.57 | 2.584 | –", "-1.35 | -3.33 | 1.393 | –", "-0.88 | -2.17 | 0.597 | –", "-0.43 | -1.05 | 0.142 | (1.291)", "0.00 | 0.00 | 0.000 | 0.860", "0.25 | 0.61 | 0.048 | 0.505", "0.50 | 1.23 | 0.189 | 0.230", "0.75 | 1.84 | 0.411 | 0.059", "1.00 | 2.46 | (0.586) | 0.000", "1.39 | 3.41 | (0.739) | 0.150", "1.77 | 4.35 | (1.183) | 0.614", "2.15 | 5.28 | – | 1.416", "2.53 | 6.22 | – | 2.619"]}, "repeats": {"HSE06_in_72_sites_at_one_k_point": {"level_above_valence_band_eV": 0.48, "distance_u½Å": 2.43, "relaxation_energies_eV": [0.82, 1.13], "barriers_eV": {"electron": "over 2.5", "hole": 0.08}}, "HSE06_in_288_sites_at_one_k_point": {"note": "A relaxation energy is a rough one, from an extended curve.", "level_above_valence_band_eV": 0.43, "distance_u½Å": 2.59, "relaxation_energies_eV": [0.97, 1.13], "barriers_eV": {"electron": "over 2.5", "hole": 0.09}, "cross_sections_at_300_K_cm²": {"electron": "under 1e-24", "hole": 1.4e-20}}}, "host_crystal": {"primitive_cell_Å": ["5.1534 0.0000 -0.0098", "0.0000 5.2249 0.0000", "-0.8617 0.0000 5.2606"], "supercell_matrix": [[-1, -2, -1], [1, -2, 1], [-2, 1, 1]], "nearest_image_Å": 12.5, "means_over_directions_in_r²SCAN": {"optical_permittivity": 4.86, "static_permittivity": 20.1, "mean_longitudinal_optical_phonon_meV": 87}, "masses_of_one_band_and_valley_in_HSE06": {"electron": {"density_of_states": 3.1, "harmonic_mean": 1.4}, "hole": {"density_of_states": 3.3, "harmonic_mean": 2.6}}}, "notes_on_the_results": {"notes_with_values_in_HSE06_unless_they_name_another_method": ["The search for starts, in HSE06 or r²SCAN, met a state well under its own lowest Rh_Zr(+2), at this charge or another, in which the host had rearranged further or another defect had formed. That state wasn't taken as a start.", "In DD-r²SCAN and HISS the carrier changes its orbital on the defect between the minima. The curves keep to one orbital, so barriers beyond that change are less sure.", "With no defect, this host traps two holes in HSE06 as an O–O bond, and this level is little deeper than that, if at all. "]}, "run_times": ["HSE06 relaxation and search for lower electronic states in our DFT code, 3 runs (144 atoms): 36 to 49 s each on one H200.", "HSE06 in our DFT code: both charges' relaxations, the points of both curves, and the searches for lower electronic states, 2 runs (144 to 288 atoms): 255 to 785 s each on one H200.", "HSE06 relaxation of the perfect supercell, and band edges in the primitive cell, in our DFT code, 3 runs (72 to 288 atoms): 16 to 21 s each on one H200.", "HSE06 electron–phonon couplings with the band edges in our DFT code, 2 runs (144 to 288 atoms): 90 to 357 s each on one H200.", "DD-r²SCAN in our DFT code: both charges' relaxations, the points of both curves, and the searches for lower electronic states (144 atoms): 404 s on one H200.", "DD-r²SCAN relaxation of the perfect supercell, and band edges in the primitive cell, in our DFT code (144 atoms): 24 s on one H200.", "HISS in our DFT code: both charges' relaxations, the points of both curves, and the searches for lower electronic states (144 atoms): 417 s on one H200.", "HISS relaxation of the perfect supercell, and band edges in the primitive cell, in our DFT code (144 atoms): 33 s on one H200.", "r²SCAN in our DFT code: both charges' relaxations, the points of both curves, and the searches for lower electronic states (144 atoms): 841 s on 32 vCPUs (AMD EPYC).", "r²SCAN relaxation of the perfect supercell, and band edges in the primitive cell, in our DFT code (144 atoms): 12 s on 32 vCPUs (AMD EPYC).", "HSE06 in our DFT code: both charges' relaxations, the points of both curves, and the searches for lower electronic states (72 atoms): 128 s on one H100.", "two points in the RPA on HSE06's orbitals in our DFT code, in the small cell, 2 runs (72 atoms): 175 to 182 s each on one H200."]}